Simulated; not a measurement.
{"film": "amorphous In–Ga–Zn oxide (In:Ga:Zn = 1:3:6)", "defect": "an oxygen vacancy", "method": "Plane-wave PAW DFT in VASP 6.6.1, with the potentials In_d, Ga_d_GW, Zn, O and H, at 450 eV, in a periodic amorphous cell of about 72 metal atoms, made self-consistent at the one k-point (¼, ¼, ¼). Each run begins with a rough one in PBEsol, which in a charged cell gives a BRMIX warning, as it starts from neutral atoms. Every run is a single point at a structure that r²SCAN relaxed in our DFT code, in a cell that a learned potential had quenched. A defect's structure is a minimum from a search about one site. It needn't be the lowest there, nor its charge the stable one. The cell has one defect for about 100 O, and a uniform background cancels any charge. Its O are matched to the perfect film's by the least movement, which also names any vacant site, and a distance from the defect is from the nearest of that site and its H. The O K edge is the absorption of X-rays by one O's 1s electron, in the dipole approximation, as the mean of three polarisations. The cell is made self-consistent, without spin, with a whole 1s electron or half of one taken from that O and from the cell, in the meta-GGA r²SCAN or LAK. With that density held, the empty levels are found at four special k-points. A line's energy is its level, plus the cost in total energy of the whole hole in the same functional, plus one constant for each method, which puts crystalline ZnO's highest peak at 537.6 eV, the median of seven published spectra, which span 1.1 eV. Lines are Gaussians, 1 eV wide at half height, and there are no vibrations or excitations of a second electron. Everything is for 528 to 548 eV. The edge is where the cross-section first reaches 0.25 Mb, the mean energy is weighted by it, and a peak is a maximum that stands out by 3% of the highest. An initial-state shift is the depth of r²SCAN's 1s level with no hole, less the mean in the perfect cell. For that, the levels of the half of the atoms that lie furthest from the defect are aligned with the perfect cell's. The O is the hydroxyl's, or at a vacancy the one within 4 Å whose level the vacancy changes most, up or down. It's compared with the O at the same site of the perfect film. A film's spectrum would be the mean over all its O. In, Ga and Zn count as bonded to O within 2.65, 2.35 and 2.5 Å, and to H within 2.45, 2.2 and 2.25, and H to O within 1.3.", "film's_making": "The film is modelled by 8 cubic, periodic and stoichiometric cells of 154 atoms, with no surface and no hydrogen of their own. A learned potential cooled each from a melt, at 10 K/ps from 1,900 to 700 K, at no pressure. r²SCAN relaxed the cells to zero pressure, though a cube keeps a shear stress of about 1 GPa, and aged them: it put a vacancy (neutral, and +2) or a proton at each O, or a hydride beside each metal atom, relaxed, undid that and relaxed again, and kept any form that was over 0.04 eV lower with no O–O or metal–metal bond. A wider search can still find lower ones. A sputtered or ALD film isn't made so, and its structure may differ.", "known_errors": "At three sites in r²SCAN with a whole hole, a 3×3×3 mesh in place of the four k-points changed the cross-section by 1% on average, and moved the edge and peaks by at most 0.1 eV, though a faint peak can come or go. No larger cell was tried, and no second code has repeated a spectrum.", "lab_check": "Six measured peaks of crystalline β-Ga₂O₃, In₂O₃ and Mg(OH)₂ were compared with our nearest ones. On the scale that we had fixed beforehand, from the highest peaks of ZnO and MgO, r²SCAN's with a whole hole were 1.0 eV off on average, or 30% of the peaks' spacing, which misses our bar of 15%. That matched different peaks of MgO, so after seeing the spectra we set the scale here on ZnO alone. On it the miss is 0.5 eV (15%) with a whole hole in either functional, which is no fresh test. Half a hole does as well on the oxides, but gives no separate first peak in the hydroxide. The heights weren't checked, and we found no measured spectrum of a film like these or of a defect.", "series": "O K edges: oxygen vacancies in amorphous In–Ga–Zn oxide (In:Ga:Zn = 1:3:6)", "cell": {"name": "cell 3, site 120", "atoms_with_no_defect": "In7 Ga21 Zn42 O84", "side_Å": 12.53, "film's_density_g/cm³": 5.44}, "charge": "0", "metals_about_the_vacant_site_in_the_perfect_film": "GaZn3", "atoms_within_4_Å_of_the_defect_or_described_below,_by_their_numbers_in_this_cell,_xyz_in_Å": "the vacant site: 0.00 0.00 0.00; Zn 32: 0.03 -1.10 1.07; Ga 8: 1.37 0.72 -0.04; Zn 52: -1.16 1.64 -0.01; Zn 60: -1.25 -0.75 -1.83; O 118: 0.67 2.54 -0.09; O 111: -2.44 0.46 -0.97; O 99: 1.11 -2.62 0.48; O 115: 2.23 0.69 -1.72; O 129: -1.77 -1.78 1.54; O 88: 0.54 -0.40 2.90; O 124: 2.75 0.50 1.42; O 145: -1.43 -2.51 -1.27; O 70: -0.32 0.06 -3.22; O 91: -0.93 2.30 2.28; Zn 69: 0.78 -3.02 -1.32; Ga 24: -0.42 1.06 3.47; Ga 12: -2.22 -3.08 0.33; Ga 14: 2.37 -0.49 2.98; O 84: -3.33 0.62 1.84; In 5: 1.74 -0.43 -3.43; O 81: -2.00 3.41 0.30", "O": "atom 111", "is": "the most changed O within 4 Å", "neighbours_(and_how_many_O_each_metal_has)": "Zn at 1.91 Å (3 O), Ga at 1.93 Å (4 O), Zn at 1.99 Å (4 O), Zn at 2.17 Å (4 O)", "from_the_defect_Å": 2.67, "in_the_perfect_film": "Ga at 1.90 Å (4 O), Zn at 1.92 Å (4 O), Zn at 2.03 Å (4 O), Zn at 2.09 Å (5 O)", "moved_from_there_Å": 0.13, "initial-state_shift_in_r²SCAN_eV": 0.32, "of_which_the_change_from_the_perfect_film_eV": 0.48, "absorption_in_the_perfect_film": {"cross-section_in_Mb_at_every_0.5_eV_from_528_eV": {"r²SCAN, whole hole": "0.00 0.00 0.00 0.00 0.00 0.00 0.02 0.06 0.15 0.31 0.55 0.80 1.00 1.04 0.90 0.79 0.70 0.70 0.80 0.86 0.82 0.77 0.75 0.75 0.74 0.67 0.64 0.60 0.49 0.41 0.38 0.38 0.39 0.38 0.35 0.32 0.29 0.28 0.29 0.32 0.35", "r²SCAN, half a hole": "0.00 0.00 0.00 0.00 0.00 0.02 0.05 0.10 0.19 0.31 0.45 0.63 0.92 1.04 0.98 0.86 0.76 0.75 0.84 0.94 0.96 0.95 0.92 0.98 0.95 0.87 0.84 0.76 0.63 0.56 0.53 0.53 0.52 0.48 0.41 0.36 0.33 0.34 0.37 0.40 0.39", "LAK, whole hole": "0.00 0.00 0.00 0.00 0.00 0.00 0.02 0.08 0.19 0.38 0.62 0.84 0.98 0.96 0.82 0.73 0.67 0.67 0.77 0.82 0.77 0.72 0.71 0.73 0.73 0.65 0.62 0.58 0.47 0.39 0.37 0.36 0.38 0.38 0.35 0.31 0.29 0.28 0.29 0.32 0.34"}, "peaks_in_eV_(and_Mb)": {"r²SCAN, whole hole": "534.3 (1.06), 537.5 (0.86)", "r²SCAN, half a hole": "534.5 (1.04), 538.2 (0.97), 539.6 (0.98)", "LAK, whole hole": "534.2 (1.00), 537.4 (0.82), 539.7 (0.74)"}, "edge_eV": {"r²SCAN, whole hole": 532.34, "r²SCAN, half a hole": 532.28, "LAK, whole hole": 532.18}, "mean_energy_eV": {"r²SCAN, whole hole": 538.72, "r²SCAN, half a hole": 539.09, "LAK, whole hole": 538.67}}, "absorption_with_the_defect": {"cross-section_in_Mb_at_every_0.5_eV_from_528_eV": {"r²SCAN, whole hole": "0.00 0.00 0.00 0.00 0.00 0.00 0.01 0.06 0.20 0.52 0.86 0.97 0.83 0.74 0.79 0.86 0.82 0.77 0.80 0.77 0.66 0.63 0.64 0.61 0.59 0.60 0.62 0.64 0.59 0.50 0.45 0.42 0.42 0.41 0.37 0.33 0.29 0.26 0.25 0.27 0.30", "r²SCAN, half a hole": "0.00 0.00 0.00 0.00 0.00 0.01 0.05 0.12 0.28 0.55 0.82 0.88 0.78 0.78 0.88 0.94 0.90 0.91 0.95 0.84 0.77 0.80 0.80 0.76 0.76 0.76 0.79 0.77 0.69 0.64 0.58 0.57 0.55 0.50 0.44 0.37 0.33 0.30 0.31 0.33 0.35", "LAK, whole hole": "0.00 0.00 0.00 0.00 0.00 0.00 0.02 0.09 0.27 0.62 0.90 0.89 0.74 0.72 0.77 0.81 0.80 0.75 0.75 0.70 0.62 0.61 0.61 0.57 0.57 0.59 0.60 0.62 0.57 0.49 0.43 0.40 0.41 0.40 0.36 0.32 0.29 0.26 0.26 0.27 0.29"}, "peaks_in_eV_(and_Mb)": {"r²SCAN, whole hole": "533.4 (0.97), 535.6 (0.86), 537.2 (0.81), 541.5 (0.64)", "r²SCAN, half a hole": "533.3 (0.90), 535.5 (0.94), 536.9 (0.95), 538.7 (0.81), 541.1 (0.80)", "LAK, whole hole": "533.2 (0.93), 535.6 (0.82), 541.4 (0.62)"}, "edge_eV": {"r²SCAN, whole hole": 532.11, "r²SCAN, half a hole": 531.94, "LAK, whole hole": 531.96}, "mean_energy_eV": {"r²SCAN, whole hole": 538.61, "r²SCAN, half a hole": 538.86, "LAK, whole hole": 538.56}}, "change_from_the_perfect_film_eV": {"edge": {"r²SCAN, whole hole": -0.23, "r²SCAN, half a hole": -0.34, "LAK, whole hole": -0.22}, "mean energy": {"r²SCAN, whole hole": -0.11, "r²SCAN, half a hole": -0.24, "LAK, whole hole": -0.11}}, "run_times": ["r²SCAN ground state, with core levels and field gradients, in VASP, 2 runs (153 to 154 atoms): 355 to 665 s each on 16 vCPUs (AMD EPYC).", "r²SCAN single point with a core hole, and its absorption at that density, in VASP, 2 runs (153 to 154 atoms): 1,305 to 2,182 s each on 16 vCPUs (AMD EPYC).", "r²SCAN single point with half a core hole, and its absorption at that density, in VASP, 2 runs (153 to 154 atoms): 2,187 to 2,188 s each on 16 vCPUs (AMD EPYC, Intel Xeon).", "LAK single point with a core hole, and its absorption at that density, in VASP, 2 runs (153 to 154 atoms): 1,665 to 2,086 s each on 16 vCPUs (Intel Xeon).", "LAK ground state, with core levels and field gradients, in VASP, 2 runs (153 to 154 atoms): 524 to 636 s each on 16 vCPUs (Intel Xeon)."]}